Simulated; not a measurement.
{"formula": "Er3FeSi3", "space_group": "C2/m", "property": "plasma frequency and Fermi velocity", "method": {"name": "r²SCAN", "program": "Our DFT code and BoltzTraP2 26.3.1", "known_error": "In our tests on 28 metals, its plasma frequencies missed the measured ones by 13% in the median and were mostly too high, most of all in the magnets Fe and FeSn, at 1.7 and 2.6 times the measured."}, "notes": ["BoltzTraP2 interpolated the bands from 1540 irreducible k-points. The sums over the Fermi surface are at 300 K, without spin–orbit coupling, averaged over magnetic domains. The plasma frequency is Drude's, unscreened. All electrons are taken to have one mean free path λ, which isn't calculated. Correlations that make electrons heavier are left out.", "These are the figures of the magnetic order that is given, and can change much with that order.", "The remaining notes are on the crystal's structure and ground state.", "Er is calculated as trivalent, with its 4f electrons held in the core, so their moment and levels are left out. Its PAW file is pslibrary's, regenerated with an added f projector that was set by agreement with VASP.", "r²SCAN puts the magnetic metals Cr, Fe and Co too low in energy beside many of their compounds, so one that has been made can seem unstable, most of all where that element is among its competing phases.", "r²SCAN can give a metal moments that are too large, or that the real one lacks, and can choose the wrong order."], "caution": "The crystal's structure or ground state is in some doubt; see the notes after the results.", "structure": {"cell": {"a": 10.381, "b": 4.15, "c": 13.434, "beta": 110.8}, "sites": [["Er", "4i", 0.0256, 0, 0.3785], ["Er", "4i", 0.1016, 0, 0.9209], ["Er", "4i", 0.2476, 0, 0.2276], ["Fe", "4i", 0.2548, 0, 0.59], ["Si", "4i", 0.3615, 0, 0.4567], ["Si", "4i", 0.3861, 0, 0.9247], ["Si", "4i", 0.4505, 0, 0.7627]], "relaxed_in": "r²SCAN", "starting_structure": "a calculated one from the Materials Project"}, "values": {"plasma_frequency_eV": 1.27, "rms_fermi_velocity_1e5_m_per_s": 1.59, "resistivity_times_mean_free_path_1e-16_ohm_m2": 53.5, "lowest_plasma_frequency_eV": 1.05, "highest_plasma_frequency_eV": 1.45, "resistivity_times_mean_free_path_along_best_axis_1e-16_ohm_m2": 41.8, "resistivity_times_mean_free_path_along_worst_axis_1e-16_ohm_m2": 69.6}, "ground_state": {"method": "r²SCAN", "program": "our DFT code", "energy_above_hull_meV_per_atom": 3, "magnetic_order_without_4f_moments": "antiferromagnetic"}, "notes_on_the_results": {"notes": ["The plasma frequency is 1.45 eV at 4° from a, 1.27 at 4° from the normal to the ab plane and 1.05 along b, with a root mean square of 1.27. On their own k-mesh, these sums have 0.47 states per eV and atom at the Fermi level.", "The resistivity times λ is 41.8 × 10⁻¹⁶ Ω m² at 9° from a, 56.0 at 9° from the normal to the ab plane and 69.6 along b, with a harmonic mean of 53.5.", "The remaining notes are on the crystal's structure and ground state.", "In its magnetic order, a distortion shifts atoms by up to 0.02 Å, which is averaged out in the structure that is given."]}, "run_times": {"this_property": ["Our DFT code, r²SCAN single point with band energies, 11 runs (28 atoms, 192 k-points, spin-polarised): from 1.9 min (bands at 71 k-points) to 5.0 min (bands at 385 k-points) on 16 vCPUs (AMD EPYC), summing to 40 min.", "BoltzTraP2, band interpolation and Boltzmann transport, 4 runs (28 atoms, 20 bands): from 3 s (71 irreducible k-points) to 13 s (1,540 irreducible k-points) on 4 vCPUs (AMD EPYC), summing to 24 s.", "Together these used 11 vCPU-hours."]}}